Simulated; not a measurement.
{"formula": "PdPt14Ge", "space_group": "Cmmm", "property": "electric field gradients and quadrupole couplings", "method": {"name": "r²SCAN", "program": "our DFT code", "known_error": "In our tests on 74 crystals, 83 quadrupole couplings of various elements lay typically 10% from the measured ones, and within 25% four times in five, though small ones can be far off."}, "notes": ["The gradients are for atoms at rest. Vzz is the tensor's principal value of largest size. A coupling is the size of eQVzz/h, for the isotope's tabulated quadrupole moment Q (Stone, IAEA, INDC(NDS)-0833, 2021). A site's number counts its element's sites in the structure's order. The gradients are calculated with harder PAW data than usual, which can change the gradients at elements other than Pt by about a tenth.", "Spin–orbit coupling is left out, which can move the gradients at and beside Pt. In our tests it moved some heavy elements' by next to nothing, and Bi's in Bi₂Se₃ by over half."], "caution": "Some of these results are doubtful; see the notes after them.", "structure": {"cell": {"a": 5.435, "b": 9.522, "c": 9.531}, "sites": [["Pd", "2a", 0, 0, 0], ["Pt", "2c", 0.5, 0, 0.5], ["Pt", "2d", 0, 0, 0.5], ["Pt", "4e", 0.25, 0.25, 0], ["Pt", "4f", 0.25, 0.25, 0.5], ["Pt", "8n", 0, 0.2476, 0.2499], ["Pt", "8o", 0.2535, 0, 0.2449], ["Ge", "2b", 0.5, 0, 0]], "relaxed_in": "r²SCAN", "starting_structure": "a calculated one from the Alexandria database"}, "values": {"sites": {"Pd": {"Vzz_1e21_V_per_m2": 4.89, "asymmetry": 0.31, "isotope": "105Pd", "quadrupole_coupling_size_MHz": 78.1, "highest_NQR_line_MHz": 23.0}, "Ge": {"Vzz_1e21_V_per_m2": 4.22, "asymmetry": 0.09, "isotope": "73Ge", "quadrupole_coupling_size_MHz": 20.0, "highest_NQR_line_MHz": 3.33}}}, "ground_state": {"method": "r²SCAN", "program": "our DFT code", "energy_above_hull_meV_per_atom": 31, "magnetic_order": "none"}, "notes_on_the_results": {"notes": ["At Pt2, a coarser mesh of k-points changes the gradient by 12%.", "At Pt4, a coarser mesh of k-points changes the gradient by 24%.", "At Pt5, a coarser mesh of k-points changes the gradient by 14%.", "At Pt6, a coarser mesh of k-points changes the gradient by 5%.", "By Löwdin's projections, Pt1's d orbitals hold 8.94 electrons, and dxy + dx²−y² − (dxz + dyz)/2 − dz² is +0.01, with z along the axis of Vzz; Pt3's d orbitals hold 8.98 electrons, and dxy + dx²−y² − (dxz + dyz)/2 − dz² is −0.08, with z along the axis of Vzz; Pt6's d orbitals hold 8.95 electrons, and dxy + dx²−y² − (dxz + dyz)/2 − dz² is +0.08, with z along the axis of Vzz. These counts move charge from anions to cations, so they compare only between sites with like neighbours, and to about 0.03 electron. A positive imbalance makes Vzz more positive, but uneven p orbitals, which aren't counted, often outweigh it.", "The gradient at Pd, Pt1, Pt2, Pt3, Pt4, Pt5 and Pt6 is what is left of large parts that cancel. In our repeats of gradients over 0.3 × 10²¹ V/m² that passed our other checks, our DFT code's and VASP's sizes differed by over a quarter at 3 of 36 sites of Pd and 12 of 55 of Pt.", "At Pd and Ge, a coarser mesh of k-points may change the gradient by up to a quarter, or by 0.04 × 10²¹ V/m² where it is small.", "Where the asymmetry is near 1, Vzz's sign and axis say little."]}, "run_times": {"this_property": ["Our DFT code, r²SCAN single point with electric field gradients, 2 runs (16 atoms, 800 eV cutoff): 51 s (384 k-points) and 95 s (768 k-points) on 16 vCPUs (Intel Xeon).", "Our DFT code, r²SCAN single point (16 atoms, 864 k-points): 63 s on 16 vCPUs (Intel Xeon).", "Together these used 56 vCPU-minutes."]}}